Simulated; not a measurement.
{"film": "TiSi2", "face": "C49-TiSi₂(021)", "precursor": "TiCpCl3", "co_reactants": ["SiH2I2"], "abbreviations": {"CpH": "cyclopentadiene, C5H6", "Cp": "cyclopentadienyl, C5H5"}, "about": "A calculated cycle of thermal atomic layer deposition (ALD), in growth on one face of the film itself, so it says nothing of nucleation on another material. Its values are calculated, and use a measurement only where they say so. The precursor and the process may never have been tried, and volatility wasn't calculated. * marks an adsorbed species, (g) a gas and (s) a solid. Formulas show which atoms are joined, and no multiple bonds.", "caveat": "In rev-vdW-DF2's tests of this slab with Cl, CO and an adatom, a finer k-mesh than the energies' moved an energy of adsorption by up to 0.010 eV (0.7%), a wider cell (where the site was the same) by 0.01 eV (0.8%), and more held layers by 0.04 eV (3.3%), where the percentages are of those energies' mean size. By rev-vdW-DF2's static energies this ending would take up more Si even at the film's Si-poor limit, so a lone fragment here binds to a face that would probably be partly covered. The solid TiSi2 of a cycle's reactions is the usual form, against which this one's static energy is -0.015 eV an atom in rev-vdW-DF2. The film is taken to be this form of the crystal, though it may grow in another, or be amorphous.", "series": ["Thermal ALD on C49-TiSi₂(021) with SiH2I2, in which the metal's precursor changes", "Thermal ALD on C49-TiSi₂(021) from TiCpCl3, in which the co-reactant changes", "Thermal ALD from TiCpCl3 and SiH2I2, in which the film or its face changes"], "conditions": "TiCpCl3 at 10 Pa for 2 s, then SiH2I2 at 100 Pa for 10 s, each followed by 5 s in vacuum.", "method": {"slab": "The slab was cut from the crystal at rev-vdW-DF2's lattice (a = 3.537, b = 13.585, c = 3.572 Å), and is 8.6 Å thick, with its lowest 56% of atoms held and Si outermost. In rev-vdW-DF2 it had the lowest surface energy, by only 0.1%, of 34 endings of 9 low-index faces that aren't polar, each in its smallest cell, at chemical potentials midway between those of the film's equilibria with its two neighbouring solids.", "dft": "Plane-wave PAW DFT in our DFT code. Each adsorbed fragment and each step was calculated alone on a slab about 11 to 14 Å wide. Learned potentials proposed poses and paths, and rev-vdW-DF2 gave the structures and the adsorbates' harmonic vibrations. r²SCAN+rVV10, optB88-vdW and RPBE are single points on those. optB88-vdW is close kin to rev-vdW-DF2, so their agreement shows little. RPBE has no dispersion, and can leave a molecule unbound on those structures, which acts as a false barrier to its landing, so its kinetics means little for bulky precursors.", "network": "The steps were listed by rule: the loss of each ligand, the scissions of small fragments, chosen transfers of H and of ligands, and the ways to volatile products. A step outside that list may be faster. A metal complex or silane that any of our cycles doses is taken only in the pose in which it lands, even where a step makes it on the face. Some have a form that is lower by 0.2 to about 2 eV, so such a step can be far too slow. A larger ligand breaks down only by the one or two routes that a rough search with the learned potential PET-MAD found easiest, and takes H in one order. That choice matters: for one Ru precursor, adding other cycles' carbon fragments cut the growth 7 to 600 times, and the precursor's own deposition thousands of times.", "rates": "Harmonic transition-state theory, on the adsorbates' own modes less a saddle's lowest, with those under 50 cm⁻¹ raised to that, and ideal gases with their full entropy. There's no tunnelling, and equivalent paths count once. Diffusion and a molecule's landing in its adsorbed state are assumed to have no barrier. An atom joins or leaves a solid, with no barrier, as a bare adatom. On a flat face a lone one usually lies well above the solid, so the last ligand may leave more easily at a real step or island. A metal atom can also do so with one of the face's O, as at a kink, and in a further run with one halogen. Either can give etching, which may or may not be real. Where DFT's layers of a compound film's own elements, or of Al or Zn, gather into islands, atoms also pass straight between those and the solids, which can speed etching as well as growth, though a step's values are a lone adatom's. Other atoms first have to leave theirs.", "simulation": "Our own mean-field rate equations, with 15 sites a nm² and nothing fitted to measurements, ran from the clean face for up to 100 cycles. Residues can go on building up for thousands, so even a growth that isn't marked as still changing may later fall, or stop. By-products never return, one with a metal, Si or B but no C or H leaves no faster than its vapour pressure in that functional allows (where it isn't also a reactant, and the calculated solids and 100 Pa of O2 can make it up; RPBE's is often many powers of ten above the others', and can give false etching), and the face keeps its structure. In a cycle, residues stay on top and block the face, and a solid that their chemical potentials favour is only noted. The precursor was also run by itself, on the steps that all its cycles on this face share, and once more with its metal's carbides, nitrides, oxides and phosphides free to grow and one atomic layer of the film within reach. Any carbon of its own can also become graphite, with no barrier, in a third such run, and in no other. In those three its own O, and its N except on a nitride, are crowded as its other fragments are. No other solid has a surface of its own, so the model can miss the growth of an oxide that ends a real window. The cycles ended sooner only where they repeated exactly, or were very slow to integrate. Any others are marked as still changing if their deposit varied by over 5% plus 0.005 atoms a nm² in the last 30, unless they swing. A swing's mean can depend on the time steps. The metal and each calculated compound of the film's two elements can grow, with no barrier to nucleation or to mixing, though a bare metal atom reaches a compound only through its pure solid, and one atomic layer of the earlier film can react in each cycle, or in the whole of a reactant's run by itself. Many windows rest on that depth. Si or B that nothing takes up stays adsorbed, so its dose limits itself by assumption. Bare foreign adatoms that are under 1e-20 a site name no solid, unless the face also holds islands of them, or bare carbon chains. A gas whose solids weren't calculated is assumed to have another halide's vapour pressure: TiI3 takes TiBr3's and TiI4 takes TiBr4's. In rev-vdW-DF2 at 300 °C, 37 pairs of one metal's like chlorides, bromides and iodides, of which at least one was under 100 Pa, differed by a mean 0.8 powers of ten (6% of the free energy of vaporisation), and Mo's and Rh's fluorides by up to 4.", "crowding": "A fragment's binding weakens as in DFT's layers of it, or of one with the same two or more atoms other than H, and steeply beyond the densest, which a small cell can make too sharp for a large ligand. Any other, and NH3, is raised by the layer's spreading pressure times its van der Waals footprint, and if it's volatile by at most its binding. Any attraction in DFT's layers is left out, unless single atoms gather into islands. A gas with a calculated vapour pressure counts as volatile above 1e-4 Pa, a sharp switch that can itself start or stop the growth. Only this cycle's own layers lend their curves, so another cycle on this face may crowd the same fragment differently. A molecule that may lie on top of the layer takes almost no room, so one that evaporates slowly can pile up past a layer. A metal complex's saddle is raised as its reactants are, and any other by the mean of its two sides. There are no hydrogen bonds between unlike species, so NH3 and H2O are hindered too much. In 5678 of our rev-vdW-DF2 calculations of a fragment or a saddle in a layer of another, made after this rule was chosen, the mean rise was 0.52 eV, and 0.80 eV by this rule, whose mean error was 0.50 eV (77% of the rises' mean size). 40% of those layers were of O, CO, Cl or F, and 75% on pure metals. A full layer can jam, since a step's products need their whole size in it, which can give a false lack of growth. Growth can be very sensitive to those sizes: making one residue 7% smaller cut one cycle's a hundredfold, and giving fragments that differ only in H their own sizes, in place of one, moved some onsets by over 200 K, in several functionals alike. The model also assumes that H crowds only H, that bare metal atoms crowd only each other, that a co-reactant's own O, N, halogen, Si, B, Al or Zn species crowd only each other (but for O beside a halide or oxide precursor), and that all the rest crowd each other. In DFT's layers those groups do crowd each other. The assumption stands in for a real layer's defects and for reactions on top of it, so the groups' amounts can add up to more than a real face holds. One further run has a single group. Where a layer was calculated in two cells, and its lone fragment binds more strongly in the wider one than in the narrower, that gain is left out, as is any smaller repulsion."}, "checks_against_measurements": ["This model missed our pass mark against published processes (70% of each outcome right, and temperatures within 50 K, better than guessing their median and 75% in order). So did an earlier version, whose cases guided its changes. It ran at its own doses, on flat faces, and is fitted to no case, but wasn't built blind to any. Growth counted, self-limited or not, at any temperature that the paper tried, unless one foreign solid stayed favoured. The figures are rev-vdW-DF2's. Its new cases are too few for a pass. Of 6 processes that grew the metal, it grew it in 3, but all of those are just old cases with one more dose. In 6 that grew an oxide or a nitride, it grew no metal, but nothing else either. For 7 precursors, its temperatures of decomposition were a mean 219 K from the published ones (42% of the absolute temperature; +162 K with its sign), or 120 K (23%; +40 K) if their carbon can become graphite, against 85 K for guessing their median. Many of the published ones are only upper bounds, and one is disputed. On the old cases, which are no test of the changes, it grew the metal in 19 of the 24 that did (RPBE in 4, and rev-vdW-DF2 in 2 if every adsorbate crowds every other), and wrongly in 3 of the 11 that didn't. It was off by 78 K (16%; +58 K) in 18 lowest reported temperatures of growth, against 47 K for guessing, and by 267 K (50%; +255 K) in 8 of decomposition, or 126 K (24%; +37 K) with graphite, against 86 K. Temperatures outside 50 to 650 °C count as those ends, and without graphite 9 of the 15 precursors didn't decompose below 650 °C. Most of the processes that grew the metal burn the ligands of Ru, Rh or Ir, and none confirms the model's growth from a chloride, or of a silicide or an aluminide.", "The model also missed our pass mark on published processes for Co, Cu, Ni, Pt, W and four nitrides, with no silicide or aluminide among them. They were listed beforehand, but the model was then changed after runs on closely related cycles, and a few weren't calculated. In rev-vdW-DF2 it grew the metal in 13 of 15 that did (7 if every adsorbate crowds every other, and 4 in RPBE), though two of those were only a Cu precursor's own decomposition. The count stayed at 13 until more of nitrogen's steps were added, which made it 14, but that came after these results had been seen, so the gain is no test. It grew the metal in just 2 of 12 more that had been set aside as poorer tests. It grew a conducting nitride in 2 of 10 that did, and only from 450 °C. Of 28 that gave an oxide, another nitride or nothing, it wrongly grew the conductor in 11 (4 with that crowding), and nothing in 14. With O₂ or O₃ as the only co-reactant, all 12 processes of Co, Cu, Ni and W really gave oxides, but it gave the metal in 7. It was off by a mean 122 K (23% of the absolute temperature; +89 K with its sign) in 11 lowest reported temperatures of growth, most of all on the nitrides, against 79 K for guessing their median. In 11 temperatures of decomposition, many only bounds and none on Cu or Ni, it was off by 264 K (51%; +264 K), or 135 K (26%; +84 K) with graphite, against 66 K. Those figures count as 650 °C the 2 that didn't grow below that, and the 7 that didn't decompose (1 with graphite).", "Against the tabulated enthalpies of 26 whole reactions of 12 precursors (halides, carbonyls and RuO₄), for each molecule of precursor, the mean absolute error was 1.57 eV (47% of the mean size) in rev-vdW-DF2, 1.59 (47%) in r²SCAN+rVV10, 1.94 (57%) in optB88-vdW and 1.76 (52%) in RPBE. Every one was too far uphill in every method, so the methods' spread doesn't show this error. VASP repeated three of them in all but RPBE, and was a further 0.05 to 0.36 eV uphill (2% to 13% of the error). In rev-vdW-DF2, 93 differences between them of over 0.3 eV (5.1 on average) were 15% off, and 95% had the right sign. So rev-vdW-DF2 missed our pass mark (0.5 eV and 15%). For 3 that burn two precursors' ligands, the mean absolute error was 5.53 eV (8.9% of the mean size) in rev-vdW-DF2, 4.46 (7.1%) in r²SCAN+rVV10, 5.67 (9.1%) in optB88-vdW and 4.88 (7.8%) in RPBE. So rev-vdW-DF2 missed our pass mark (the same).", "Against 15 barriers of small molecules on Ru, Rh, Ir and NiAl, derived from measurements (three are those of functionals that match molecular beams, one of them RPBE), the mean absolute error was 0.41 eV (46% of the mean size) in rev-vdW-DF2, 0.50 (55%) in r²SCAN+rVV10, 0.35 (39%) in optB88-vdW and 0.16 (18%) in RPBE. On average rev-vdW-DF2 put the 7 from the gas 0.56 eV (77%) too low, the 5 splittings on the surface 0.29 eV (31%) too low and the 3 recombinations 0.28 eV (22%) too high. In rev-vdW-DF2, 29 differences between them of over 0.2 eV (0.87 on average) were 58% off, and 86% had the right sign. So rev-vdW-DF2 missed our pass mark (0.2 eV and 25%, with differences under 50% off and 85% right in sign). RPBE met it. Trends between faces are barely tested. No measured case had a halogen, a precursor or a large ligand, or was on Mo or a silicide.", "Against 9 binding energies of H, O and small molecules on Ru, Rh and Ir, derived from measurements, the mean absolute error was 0.33 eV (29% of the mean size) in rev-vdW-DF2, 0.49 (43%) in r²SCAN+rVV10, 0.33 (29%) in optB88-vdW and 0.29 (25%) in RPBE. In rev-vdW-DF2, all of them were too strong. RPBE's error is mostly that of NH₃ and two alkanes, which it binds too weakly or not at all. In rev-vdW-DF2, 7 differences between them of over 0.2 eV (0.61 on average) were 25% off, and 100% had the right sign. So rev-vdW-DF2 missed our pass mark (0.2 eV and 25%, with differences under 50% off and 85% right in sign). Trends between faces are barely tested. No measured case had a halogen, a precursor or a large ligand, or was on Mo or a compound."], "this_network": {"fragments": 113, "steps": {"with a saddle": 146, "with no saddle on their lowest proposed path": 4, "with an estimated top": 7, "dropped, since a fragment of theirs falls apart by itself": 2}, "layers": 15}, "how_steps_are_given": "Each functional's list is the reaction energy and the barrier (electronic, in eV), and log10 of the rate constant per second at 200, 300 and 400 °C. All are for the bare face, and count from reactants that lie apart, so crowding changes them. A rate is the constant times each reactant's coverage, and a landing's is for one site at its dose's pressure. The bonds and the prefactor are rev-vdW-DF2's, and the prefactor goes with the electronic barrier at 300 °C. The lists of fastest steps rank only scissions, chosen transfers and desorption, and not additions or most other reverse steps, which may be faster.", "cycle": {"simulation": "rev-vdW-DF2's at 625 °C", "outcome": "self-limited growth, with solid C favoured", "its last cycle's balance for each Ti atom, to two figures, without traces but with side reactions, which an endless supply of gas can make huge": "TiCpCl3(g) + 9.4 SiH2I2(g) → TiSi2(s) + 1.5 SiCl2(g) + 5.9 SiI2(g) + 2.5 C2H2(g) + 9.4 H2(g) + 0.078 I2(g) + 6.8 I(g)", "route": "One closed route along that cycle's net flows, for one unit of TiSi2. Others run beside it, so its net reaction needn't be the balance.", "net": {"reaction": "TiCpCl3(g) + 7/2 SiH2I2(g) → TiSi2(s) + 3/2 SiCl2(g) + 5/2 C2H2(g) + 7/2 H2(g) + 7 I(g)", "electronic energy, and free energy at 200, 300 and 400 °C with each gas at 1 bar, in eV": {"rev-vdW-DF2": [20.3, 14.26, 13.09, 11.91], "r²SCAN+rVV10": [21.36, 15.33, 14.15, 12.97], "optB88-vdW": [20.43, 14.4, 13.22, 12.04], "RPBE": [19.09, 13.05, 11.88, 10.7]}, "agreement": "The functionals agree on the sign at 300 °C, where they differ by up to 2.27 eV, or 17% of its mean size.", "by_other_methods": {"about": "Enthalpy at 298 K, partly from measurement. The gases and the solid's free atoms are in each method, in Gaussians, with rev-vdW-DF2's vibrations. The atoms condense by their elements' measured enthalpies of sublimation (CRC Handbook, 2000), and a compound forms from its elements in rev-vdW-DF2. It has no spin–orbit coupling, whose lowering of a heavy atom would put deposition further downhill. No rate or simulation uses it. Against the tabulated enthalpies of 12 reductions of gaseous halides and oxides by H₂, the mean absolute error was 0.46 eV (20% of the mean size) in ωB97M-V, 0.55 (23%) in ωB97M(2) and 0.35 (15%) in CCSD(T). So ωB97M-V missed our pass mark (0.5 eV and 15%). On the 26 reactions by which the slabs' methods were checked, the mean absolute error was 0.72 eV (21% of the mean size) in ωB97M-V, 0.85 (25%) in ωB97M(2) and 0.32 (9.4%) in CCSD(T). On the 3 that burn ligands, the mean absolute error was 1.68 eV (2.7% of the mean size) in ωB97M-V, 1.68 (2.7%) in ωB97M(2) and 0.32 (2.1%) in CCSD(T) (on the 1 that gave a value). No scored case had Rh or Ir.", "enthalpy_at_25_°C_eV": {"CCSD(T)": 19.16, "ωB97M-V": 18.25, "ωB97M(2)": 19.46}}}, "doses": [{"dose": "TiCpCl3", "sum": "TiCpCl3(g) + 7/2 Si* → TiSi2(s) + 3/2 SiCl2(g) + CHCC* + 2 H2(g) + 1/2 C2* + C*", "steps": [{"step": "TiCpCl3(g) → TiCpCl3*", "rev-vdW-DF2": [-0.49, 0.0, 3.7, 3.5, 3.0], "r²SCAN+rVV10": [-0.74, 0.0, 3.7, 3.7, 3.7], "optB88-vdW": [-0.54, 0.0, 3.7, 3.7, 3.4], "RPBE": [0.87, 0.87, -10.3, -8.5, -7.2]}, {"step": "TiCpCl3* → TiCpCl2* + Cl*", "note": "Its top is the highest of several saddles.", "rev-vdW-DF2": [-1.94, 0.15, 10.8, 11.1, 11.2], "r²SCAN+rVV10": [-1.85, 0.2, 10.2, 10.6, 10.8], "optB88-vdW": [-1.88, 0.16, 10.6, 10.9, 11.1], "RPBE": [-1.34, 0.19, 10.3, 10.7, 10.9], "bonds_at_the_saddle": "Ti–Cl 2.43 Å", "log10_prefactor": 12.3}, {"step": "TiCpCl2* → TiCpCl* + Cl*", "rev-vdW-DF2": [-0.1, 1.06, 2.2, 4.1, 5.5], "r²SCAN+rVV10": [-0.15, 1.01, 2.7, 4.6, 5.9], "optB88-vdW": [-0.02, 1.13, 1.4, 3.5, 4.9], "RPBE": [-0.1, 0.61, 7.0, 8.1, 8.9], "bonds_at_the_saddle": "Ti–Cl 3.03 Å", "log10_prefactor": 13.5}, {"step": "TiCpCl* → TiCl* + (Cp)*", "note": "Its top is the highest of several saddles.", "rev-vdW-DF2": [1.04, 1.42, -1.0, 1.6, 3.4], "r²SCAN+rVV10": [1.1, 1.43, -1.1, 1.6, 3.4], "optB88-vdW": [1.06, 1.45, -1.3, 1.4, 3.2], "RPBE": [0.79, 1.04, 3.2, 5.0, 6.3], "bonds_at_the_saddle": "Ti–C 3.35 Å", "log10_prefactor": 14.1}, {"step": "(Cp)* → cyclo[CCHCHCHCH]* + H*", "rev-vdW-DF2": [-0.24, 0.86, 5.6, 7.0, 7.9], "r²SCAN+rVV10": [0.94, 4.7, 6.2, 7.3], "optB88-vdW": [-0.09, 0.89, 5.3, 6.7, 7.7], "RPBE": [0.19, 0.8, 6.3, 7.5, 8.4], "bonds_at_the_saddle": "C–H 1.65 Å", "log10_prefactor": 14.5}, {"step": "cyclo[CCHCHCHCH]* → cyclo[CCCHCHCH]* + H*", "rev-vdW-DF2": [-0.4, 0.26, 11.3, 11.6, 11.8], "r²SCAN+rVV10": [-0.45, 0.28, 11.0, 11.4, 11.7], "optB88-vdW": [-0.4, 0.26, 11.3, 11.6, 11.9], "RPBE": [-0.39, 0.07, 13.0, 13.1, 13.1], "bonds_at_the_saddle": "C–H 1.54 Å", "log10_prefactor": 13.9}, {"step": "cyclo[CCCHCHCH]* → CCHCHCHC*", "rev-vdW-DF2": [0.38, 1.5, -1.7, 1.1, 3.0], "r²SCAN+rVV10": [1.6, -2.7, 0.2, 2.3], "optB88-vdW": [0.31, 1.4, -0.6, 2.0, 3.8], "RPBE": [0.23, 1.25, 1.0, 3.3, 4.9], "bonds_at_the_saddle": "C–C 1.97 Å", "log10_prefactor": 14.3}, {"step": "CCHCHCHC* → CHCHCHC* + C*", "rev-vdW-DF2": [-0.29, 1.02, 2.1, 4.0, 5.4], "r²SCAN+rVV10": [-0.24, 1.11, 1.2, 3.2, 4.7], "optB88-vdW": [-0.28, 0.94, 3.0, 4.7, 6.0], "RPBE": [0.06, 1.01, 2.2, 4.1, 5.4], "bonds_at_the_saddle": "C–C 2.16 Å", "log10_prefactor": 13.0}, {"step": "CHCHCHC* → CCHCHC* + H*", "rev-vdW-DF2": [0.05, 0.71, 7.0, 8.0, 8.8], "r²SCAN+rVV10": [-0.16, 0.75, 6.5, 7.7, 8.5], "optB88-vdW": [0.01, 0.76, 6.4, 7.5, 8.4], "RPBE": [-0.06, 0.76, 6.4, 7.6, 8.4], "bonds_at_the_saddle": "C–H 1.63 Å", "log10_prefactor": 14.3}, {"step": "CCHCHC* → CHCHC* + C*", "rev-vdW-DF2": [-0.46, 1.37, -1.1, 1.4, 3.2], "r²SCAN+rVV10": [-0.46, 1.48, -2.2, 0.5, 2.4], "optB88-vdW": [-0.51, 1.33, -0.6, 1.8, 3.5], "RPBE": [-0.29, 1.39, -1.3, 1.2, 3.0], "bonds_at_the_saddle": "C–C 2.14 Å", "log10_prefactor": 13.5}, {"step": "CHCHC* → CHCC* + H*", "rev-vdW-DF2": [0.44, 1.53, -1.4, 1.2, 3.0], "r²SCAN+rVV10": [0.39, 1.6, -2.2, 0.5, 2.4], "optB88-vdW": [0.44, 1.59, -2.0, 0.7, 2.6], "RPBE": [0.52, 1.63, -2.5, 0.3, 2.2], "bonds_at_the_saddle": "C–H 1.34 Å", "log10_prefactor": 14.6}, {"step": "TiCl* → Ti* + Cl*", "rev-vdW-DF2": [0.67, 1.21, -0.9, 1.4, 2.9], "r²SCAN+rVV10": [0.66, 1.35, -2.4, 0.1, 1.9], "optB88-vdW": [0.74, 1.2, -0.8, 1.4, 3.0], "RPBE": [0.89, 1.53, -4.3, -1.5, 0.5], "bonds_at_the_saddle": "Ti–Cl 2.95 Å", "log10_prefactor": 12.0}, {"step": "Cl* + Si* → SiCl*", "times": "3/2", "rev-vdW-DF2": [0.18, 0.89, 3.2, 4.9, 6.0], "r²SCAN+rVV10": [0.22, 1.03, 1.7, 3.6, 4.9], "optB88-vdW": [0.23, 0.97, 2.3, 4.1, 5.4], "RPBE": [-0.05, 0.72, 5.0, 6.3, 7.2], "bonds_at_the_saddle": "Si–Cl 2.57 Å", "log10_prefactor": 12.7}, {"step": "SiCl* + Cl* → SiCl2*", "times": "3/2", "rev-vdW-DF2": [0.72, 1.12, 0.7, 2.8, 4.3], "r²SCAN+rVV10": [0.73, 1.32, -1.5, 1.0, 2.7], "optB88-vdW": [0.6, 1.06, 1.4, 3.3, 4.7], "RPBE": [0.56, 1.22, -0.4, 1.9, 3.5], "bonds_at_the_saddle": "Si–Cl 2.38 Å", "log10_prefactor": 12.6}, {"step": "SiCl2* → SiCl2(g)", "times": "3/2", "rev-vdW-DF2": [2.13, 2.13, -4.8, -1.1, 1.5], "r²SCAN+rVV10": [2.53, 2.53, -9.1, -4.6, -1.5], "optB88-vdW": [2.08, 2.08, -4.3, -0.7, 1.9], "RPBE": [1.49, 1.49, 2.0, 4.5, 6.3], "log10_prefactor": 17.6}, {"step": "2 C* → C2*", "times": "1/2", "rev-vdW-DF2": [0.84, 1.72, -5.1, -1.9, 0.3], "r²SCAN+rVV10": [0.97, 1.95, -7.5, -3.9, -1.4], "optB88-vdW": [0.97, 1.79, -5.8, -2.5, -0.2], "RPBE": [0.67, 1.69, -4.8, -1.6, 0.5], "bonds_at_the_saddle": "C–C 1.94 Å", "log10_prefactor": 13.2}, {"step": "2 H* → H2*", "times": "2", "note": "Its top is the highest of several saddles.", "rev-vdW-DF2": [0.77, 0.95, 3.6, 5.5, 6.8], "r²SCAN+rVV10": [0.99, 1.16, 1.5, 3.7, 5.3], "optB88-vdW": [0.72, 0.92, 4.0, 5.9, 7.1], "RPBE": [0.57, 0.84, 4.9, 6.5, 7.7], "bonds_at_the_saddle": "H–H 0.77 Å", "log10_prefactor": 13.9}, {"step": "H2* → H2(g)", "times": "2", "rev-vdW-DF2": [0.05, 0.05, 11.1, 11.0, 11.0], "r²SCAN+rVV10": [0.04, 0.04, 11.2, 11.1, 11.0], "optB88-vdW": [0.06, 0.06, 11.0, 10.9, 10.9], "RPBE": [-0.01, 0.0, 11.7, 11.5, 11.4], "log10_prefactor": 11.5}, {"step": "Ti* → Ti(s)", "reaction_energy_eV": {"rev-vdW-DF2": 0.47, "r²SCAN+rVV10": 0.6, "optB88-vdW": 0.43, "RPBE": 0.49}}, {"step": "1/2 Ti(s) + Si* → 1/2 TiSi2(s)", "times": "2", "reaction_energy_eV": {"rev-vdW-DF2": -0.81, "r²SCAN+rVV10": -0.82, "optB88-vdW": -0.71, "RPBE": -0.78}}]}, {"dose": "SiH2I2", "sum": "7/2 SiH2I2(g) + CHCC* + 1/2 C2* + C* → 5/2 C2H2(g) + 3/2 H2(g) + 7 I(g) + 7/2 Si*", "steps": [{"step": "SiH2I2(g) → SiH2I2*", "times": "7/2", "rev-vdW-DF2": [-0.49, 0.0, 4.7, 4.6, 4.4], "r²SCAN+rVV10": [-0.49, 0.0, 4.7, 4.6, 4.4], "optB88-vdW": [-0.59, 0.0, 4.7, 4.6, 4.6], "RPBE": [0.23, 0.23, -2.1, -1.5, -1.0]}, {"step": "SiH2I2* → SiHI2* + H*", "times": "7/2", "note": "In DFT further bonds parted beyond its top.", "rev-vdW-DF2": [-1.32, 0.16, 10.9, 11.2, 11.3], "r²SCAN+rVV10": [-1.37, 0.19, 10.5, 10.8, 11.0], "optB88-vdW": [-1.08, 0.25, 9.9, 10.3, 10.6], "RPBE": [-0.43, 0.4, 8.4, 9.0, 9.5], "bonds_at_the_saddle": "Si–H 1.57 Å", "log10_prefactor": 12.5}, {"step": "SiHI2* → SiHI* + I*", "times": "7/2", "rev-vdW-DF2": [-0.5, 0.09, 11.4, 11.6, 11.7], "r²SCAN+rVV10": [-0.71, 0.06, 11.8, 11.9, 11.9], "optB88-vdW": [-0.54, 0.02, 12.2, 12.2, 12.3], "RPBE": [-0.98, 0.02, 12.2, 12.2, 12.2], "bonds_at_the_saddle": "Si–I 3.54 Å", "log10_prefactor": 12.4}, {"step": "CHCC* → C2* + CH*", "rev-vdW-DF2": [0.15, 1.49, -2.3, 0.4, 2.2], "r²SCAN+rVV10": [0.05, 1.68, -4.3, -1.3, 0.8], "optB88-vdW": [0.21, 1.51, -2.5, 0.2, 2.1], "RPBE": [0.09, 1.6, -3.4, -0.6, 1.4], "bonds_at_the_saddle": "C–C 2.12 Å", "log10_prefactor": 13.5}, {"step": "SiHI* → SiI* + H*", "times": "7/2", "rev-vdW-DF2": [-0.48, 0.24, 11.2, 11.5, 11.8], "r²SCAN+rVV10": [-0.5, 0.36, 9.9, 10.5, 10.9], "optB88-vdW": [-0.37, 0.36, 9.9, 10.5, 10.9], "RPBE": [-0.46, 0.29, 10.7, 11.2, 11.5], "bonds_at_the_saddle": "Si–H 2.15 Å", "log10_prefactor": 13.7}, {"step": "SiI* → Si* + I*", "times": "7/2", "rev-vdW-DF2": [-0.3, 0.41, 8.1, 8.8, 9.4], "r²SCAN+rVV10": [-0.35, 0.48, 7.4, 8.2, 8.9], "optB88-vdW": [-0.33, 0.43, 7.8, 8.6, 9.2], "RPBE": [-0.04, 0.48, 7.3, 8.2, 8.8], "bonds_at_the_saddle": "Si–I 3.19 Å", "log10_prefactor": 12.4}, {"step": "C2* + H* → CHC*", "times": "3/2", "rev-vdW-DF2": [-0.37, 0.89, 4.1, 5.8, 6.9], "r²SCAN+rVV10": [-0.26, 1.03, 2.7, 4.5, 5.9], "optB88-vdW": [-0.4, 0.88, 4.2, 5.8, 6.9], "RPBE": [-0.35, 0.99, 3.0, 4.9, 6.1], "bonds_at_the_saddle": "C–H 1.50 Å", "log10_prefactor": 13.6}, {"step": "CH* + C* → CHC*", "rev-vdW-DF2": [0.67, 1.46, -2.6, 0.1, 2.0], "r²SCAN+rVV10": [0.9, 1.62, -4.4, -1.4, 0.7], "optB88-vdW": [0.71, 1.52, -3.3, -0.5, 1.5], "RPBE": [0.62, 1.4, -2.0, 0.6, 2.4], "bonds_at_the_saddle": "C–C 1.98 Å", "log10_prefactor": 12.9}, {"step": "CHC* + H* → C2H2*", "times": "5/2", "rev-vdW-DF2": [-0.1, 0.41, 8.8, 9.5, 10.0], "r²SCAN+rVV10": [-0.15, 0.45, 8.3, 9.1, 9.7], "optB88-vdW": [-0.12, 0.44, 8.4, 9.2, 9.7], "RPBE": [-0.25, 0.41, 8.7, 9.5, 10.0], "bonds_at_the_saddle": "C–H 1.56 Å", "log10_prefactor": 13.1}, {"step": "C2H2* → C2H2(g)", "times": "5/2", "rev-vdW-DF2": [2.42, 2.42, -7.8, -3.4, -0.4], "r²SCAN+rVV10": [2.62, 2.62, -9.9, -5.2, -1.9], "optB88-vdW": [2.34, 2.34, -6.9, -2.7, 0.2], "RPBE": [1.76, 1.76, -0.8, 2.3, 4.5], "log10_prefactor": 17.8}, {"step": "2 H* → H2*", "times": "3/2", "values": "as above"}, {"step": "H2* → H2(g)", "times": "3/2", "values": "as above"}, {"step": "I* → I(g)", "times": "7", "rev-vdW-DF2": [2.81, 2.81, -15.5, -10.3, -6.7], "r²SCAN+rVV10": [2.89, 2.89, -16.2, -11.0, -7.3], "optB88-vdW": [2.77, 2.77, -15.0, -9.9, -6.4], "RPBE": [2.2, 2.2, -9.0, -5.0, -2.1], "log10_prefactor": 14.4}]}]}, "competing_reactions": {"fastest_steps_of_each_reactant_and_ligand": {"TiCpCl3*": [{"step": "TiCpCl3* → TiCpCl3(g)", "rev-vdW-DF2": [0.49, 0.49, 12.5, 13.1, 13.1], "r²SCAN+rVV10": [0.74, 0.74, 9.9, 11.1, 11.9], "optB88-vdW": [0.54, 0.54, 12.1, 12.9, 13.1], "RPBE": [-0.87, 0.0, 13.0, 13.1, 13.1], "log10_prefactor": 17.4}, {"step": "TiCpCl3* → TiCpCl2* + Cl*", "values": "as above"}, {"step": "TiCpCl3* + Si* → TiCpCl2* + SiCl*", "rev-vdW-DF2": [-1.77, 7.9, 8.6, 9.0], "r²SCAN+rVV10": [-1.63, 0.56, 5.4, 6.4, 7.2], "optB88-vdW": [-1.66, 0.33, 7.8, 8.5, 8.9], "RPBE": [-1.39, 0.46, 6.5, 7.3, 7.9], "bonds_at_the_saddle": "Ti–Cl 2.45 Å, Cl–Si 2.32 Å", "log10_prefactor": 11.4}], "SiH2I2*": [{"step": "SiH2I2* → SiH2I2(g)", "rev-vdW-DF2": [0.49, 0.49, 12.2, 12.9, 13.1], "r²SCAN+rVV10": [0.49, 0.49, 12.2, 12.9, 13.1], "optB88-vdW": [0.59, 0.59, 11.1, 12.0, 12.6], "RPBE": [-0.23, 0.0, 13.0, 13.1, 13.1], "log10_prefactor": 17.2}, {"step": "SiH2I2* → SiH2I* + I*", "note": "In DFT further bonds parted beyond its top.", "rev-vdW-DF2": [-1.62, 0.03, 12.1, 12.1, 12.1], "r²SCAN+rVV10": [-1.76, 0.05, 11.9, 11.9, 11.9], "optB88-vdW": [-1.47, 0.11, 11.2, 11.4, 11.5], "RPBE": [-1.18, 0.28, 9.5, 9.9, 10.3], "bonds_at_the_saddle": "I–Si 2.48 Å", "log10_prefactor": 12.4}, {"step": "SiH2I2* → SiHI2* + H*", "values": "as above"}], "(Cp)*": [{"step": "(Cp)* → cyclo[CCHCHCHCH]* + H*", "values": "as above"}, {"step": "(Cp)* → CHCHCHCHCH*", "rev-vdW-DF2": [-0.21, 0.87, 4.2, 5.6, 6.6], "r²SCAN+rVV10": [-0.2, 0.88, 4.1, 5.5, 6.5], "optB88-vdW": [-0.12, 0.97, 3.1, 4.7, 5.9], "RPBE": [0.16, 1.16, 1.1, 3.1, 4.4], "bonds_at_the_saddle": "C–C 2.21 Å", "log10_prefactor": 13.3}]}, "the_precursor_alone": {"about": "One dose and purge of the precursor on the clean face at 400 °C, in rev-vdW-DF2's simulation.", "gases_given_off_less_taken_up_per_nm2": {"H2(g)": 2.0, "TiCpCl3(g)": -0.86, "TiCl4(g)": 0.62, "TiCl3(g)": 0.034}, "left_on_each_nm2": {"Si*": 3.8, "C*": 3.5, "CHCC*": 0.19, "C2*": 0.088}, "one_of_its_routes": "1/4 TiSi2(s) + TiCpCl3(g) → 1/2 TiSi(s) + 3/4 TiCl4(g) + CHCC* + 2 H2(g) + 2 C*", "steps": [{"step": "TiCpCl3(g) → TiCpCl3*", "values": "as above"}, {"step": "TiCpCl3* → TiCpCl2* + Cl*", "values": "as above"}, {"step": "TiCpCl2* → TiCpCl* + Cl*", "values": "as above"}, {"step": "TiCpCl* → TiCl* + (Cp)*", "values": "as above"}, {"step": "(Cp)* → cyclo[CCHCHCHCH]* + H*", "values": "as above"}, {"step": "cyclo[CCHCHCHCH]* → cyclo[CCCHCHCH]* + H*", "values": "as above"}, {"step": "cyclo[CCCHCHCH]* → CCHCHCHC*", "values": "as above"}, {"step": "CCHCHCHC* → CHCHCHC* + C*", "values": "as above"}, {"step": "CHCHCHC* → CCHCHC* + H*", "values": "as above"}, {"step": "CCHCHC* → CHCHC* + C*", "values": "as above"}, {"step": "CHCHC* → CHCC* + H*", "values": "as above"}, {"step": "TiCl* → Ti* + Cl*", "times": "1/4", "values": "as above"}, {"step": "TiCl* + Cl* → TiCl2*", "times": "3/4", "rev-vdW-DF2": [0.61, 6.3, 7.5, 8.2], "r²SCAN+rVV10": [0.4, 0.54, 7.1, 8.1, 8.8], "optB88-vdW": [0.3, 0.57, 6.8, 7.8, 8.6], "RPBE": [0.35, 0.37, 8.9, 9.6, 10.1], "bonds_at_the_saddle": "Ti–Cl 3.16 Å", "log10_prefactor": 12.8}, {"step": "TiCl2* + Cl* → TiCl3*", "times": "3/4", "rev-vdW-DF2": [0.18, 0.63, 5.9, 7.1, 7.9], "r²SCAN+rVV10": [0.18, 0.71, 5.0, 6.3, 7.3], "optB88-vdW": [0.02, 0.45, 7.8, 8.6, 9.2], "RPBE": [0.4, 0.49, 7.4, 8.3, 9.0], "bonds_at_the_saddle": "Ti–Cl 3.35 Å", "log10_prefactor": 12.6}, {"step": "TiCl3* + Cl* → TiCl4*", "times": "3/4", "rev-vdW-DF2": [1.39, 1.39, -0.5, 2.0, 3.7], "r²SCAN+rVV10": [1.55, 1.55, -1.8, 0.9, 2.8], "optB88-vdW": [1.29, 1.31, -0.1, 2.3, 4.0], "RPBE": [0.34, 0.88, 4.5, 6.1, 7.2], "bonds_at_the_saddle": "Ti–Cl 2.37 Å", "log10_prefactor": 14.3}, {"step": "TiCl4* → TiCl4(g)", "times": "3/4", "rev-vdW-DF2": [0.44, 0.44, 11.6, 12.2, 12.6], "r²SCAN+rVV10": [0.45, 0.45, 11.5, 12.1, 12.5], "optB88-vdW": [0.56, 0.56, 10.3, 11.2, 11.7], "RPBE": [-0.24, 0.0, 13.0, 13.1, 13.1], "log10_prefactor": 16.1}, {"step": "2 H* → H2*", "times": "2", "values": "as above"}, {"step": "H2* → H2(g)", "times": "2", "values": "as above"}, {"step": "Ti* → Ti(s)", "times": "1/4", "values": "as above"}, {"step": "TiSi2(s) → TiSi(s) + Si*", "times": "1/2", "reaction_energy_eV": {"rev-vdW-DF2": 0.1, "r²SCAN+rVV10": 0.0, "optB88-vdW": -0.03, "RPBE": 0.07}}, {"step": "1/2 Ti(s) + Si* → 1/2 TiSi2(s)", "times": "1/2", "values": "as above"}]}, "by_thermodynamics": {"about": "Each reactant's most favourable overall reaction by itself or with the film, whatever its rate, among the calculated solids and this network's gases, by rev-vdW-DF2's free energy at 300 °C.", "TiCpCl3": {"reaction": "19/12 TiSi2(s) + TiCpCl3(g) → 19/6 SiC(s) + 11/6 TiC(s) + 3/4 TiCl4(g) + 5/2 H2(g)", "electronic energy, and free energy at 200, 300 and 400 °C with each gas at 1 bar, in eV": {"rev-vdW-DF2": [-2.31, -3.86, -4.05, -4.25], "r²SCAN+rVV10": [-2.66, -4.21, -4.41, -4.6], "optB88-vdW": [-2.83, -4.38, -4.57, -4.77], "RPBE": [-0.76, -2.31, -2.51, -2.7]}, "agreement": "The functionals agree on the sign at 300 °C, where they differ by up to 2.06 eV, or 53% of its mean size."}, "SiH2I2": {"reaction": "1/2 TiSi2(s) + SiH2I2(g) → 2 Si(s) + 1/2 TiI4(g) + H2(g)", "electronic energy, and free energy at 200, 300 and 400 °C with each gas at 1 bar, in eV": {"rev-vdW-DF2": [-0.34, -0.53, -0.57, -0.6], "r²SCAN+rVV10": [-0.51, -0.55, -0.59], "optB88-vdW": [-0.55, -0.74, -0.78, -0.82], "RPBE": [-0.18, -0.37, -0.41, -0.44]}}}, "decomposition_in_the_gas": {"method": "Single points in Gaussian bases in our DFT code, on PBE0-D3(BJ) structures, for the single steps that a search with the learned potential OrbMol-v2 found likeliest. Saddles have transition-state theory's rates, and bonds that break without one a ceiling, from rejoining at every collision. The rates are for 10 Pa of the vapour in 100 Pa of N2, and are forward ones alone, so less is lost where the products rejoin. Surfaces, chains and routes of several steps aren't counted, and can be far faster. Against 5 measured rates of silanes' and aluminium alkyls' eliminations at high pressure, the rates were off by a mean factor of 18.1 in ωB97M-V, 19.8 in PBE0-D3(BJ) and 86.0 in r²SCAN-D4. As free-energy barriers, in ωB97M-V, 8 differences between them of over 0.2 eV (0.68 on average) were 29% off, and 100% had the right sign. So ωB97M-V missed our pass mark (tenfold, with differences under 50% off and 85% right in sign). No transition metal's rate was checked, nor the slowing at low pressure. These rates aren't in the simulation.", "TiCpCl3": {"fastest_at_400_°C": "TiCpCl3 → TiCl3 + Cp", "doubts": ["Some of these results are doubtful; see the notes after them."], "log10 of a ceiling on the calculated channels' forward rate per second at 200, 300 and 400 °C": {"ωB97M-V": [-12.3, -6.8, -3.0], "PBE0-D3(BJ)": [-13.6, -7.9, -3.9], "r²SCAN-D4": [-15.0, -9.1, -4.9], "ωB97M(2)": [-17.0, -10.7, -6.3], "CCSD(T)": [-16.8, -10.5, -6.1]}, "notes_on_the_results": {"doubts": ["ωB97M-V's energy of TiCpCl3 → TiCl3 + Cp is 40 kJ/mol below CCSD(T)'s 346 (both electronic), so the main value is unsure."]}}, "SiH2I2": {"fastest_at_400_°C": "SiH2I2 → SiHI + HI", "log10 of the calculated channels' forward rate per second at 200, 300 and 400 °C": {"ωB97M-V": [-13.2, -8.7, -5.7], "PBE0-D3(BJ)": [-14.2, -9.5, -6.2], "r²SCAN-D4": [-14.1, -9.3, -6.1], "ωB97M(2)": [-13.8, -9.3, -6.1], "CCSD(T)": [-13.5, -9.0, -5.8]}}}}, "simulated_growth": {"about": "Simulated every 25 °C. Growth is the metal's atoms a nm² in the last cycle, and counts from 0.15. It's unlimited, as in chemical vapour deposition, if it's over 30 or if a dose of the precursor by itself still deposits over a quarter as much after 200 to 1,900 s of it, on the shared steps, which lack any traps or routes that this cycle's add. That deposit may then still be changing, by tenfold or more. What one reactant deposits otherwise is named at about that share, and etching is a net loss of the metal. Such rates assume an endless supply of gas. Self-limited growth needn't be saturated, since the cycle may clear the residues that stop a reactant by itself. A window is where growth is self-limited, the metal's share of the deposit is within 9 at.% of the film's, the precursor doesn't go on depositing with its residues, and no foreign solid is named. One is named only if it's favoured at the end of every dose (in unlimited growth, of the precursor's), among the elements and the incomplete set of compounds, nearly all binary, that were calculated. The face also has to hold over one atom a nm² of each of its foreign elements, even if only in whole ligands, so a solid may be favoured within a window too. Of several, the one that gains most for each of its atoms is named, though another may be more stable. All four functionals put every checked deposition from a halide, a carbonyl or RuO4 too far uphill, by about half of its enthalpy's mean size, so a lack of growth, or etching, may be false even where they agree.", "doubt": "The precursor's carbon has no sink in the model's main runs, so any that stays shuts the face, and limits the growth by assumption. A lack of deposition by the precursor alone, or a window's upper end, is therefore no sign that it's stable. In the other limit, if its carbon can also become graphite with no barrier, which may be too easy, the precursor alone first goes on depositing at 475 °C in rev-vdW-DF2. Only bare C atoms and chains become graphite, so any other fragments can jam the face, and delay that by over 100 K. ", "rev-vdW-DF2": {"outcomes": {"50 to 175 °C": "no growth of TiSi2, with solid SiC favoured", "200 to 600 °C": "no growth of TiSi2, with solid C favoured", "625 to 650 °C": "self-limited growth, with solid C favoured"}, "°C": [100, 150, 200, 250, 300, 350, 400], "Ti in a cycle": [0, 0, 0, 0, 0, 0, 0], "Si in a cycle": [0, 0, 0, -0.0052, 0, 0, 0], "Ti from the precursor alone, with no sink for its carbon": [0, 0, -0.0054, 0.022, 0, 0, 0], "Ti from the precursor alone, if its residues can form solids, and its carbon graphite, with no barrier": [0, 0, -0.0058, 0.018, 0.06, 0.091, 0.098], "C left in broken ligands by its first dose": [0, 0, 0, 0.028, 0.6, 4.9, 4.3], "at_400_°C_where_the_cycles_give_no_growth": {"left_on_each_nm2": {"Si*": 13, "CHCC*": 4.6, "C*": 0.31, "C2*": 0.23}, "most_limiting_step": "None was found within a few cycles, but making SiH2I2* → SiHI2* + H* ten times faster both ways helps later. Over the last 20 of 200 more cycles the mean growth is 0.00088 with that haste, and 0.00056 without. No other step was followed so long."}}, "r²SCAN+rVV10": {"outcomes": {"50 °C": "no growth of TiSi2, with solid TiCl3 favoured", "75 to 350 °C": "no growth of TiSi2, with solid SiC favoured", "375 to 650 °C": "no growth of TiSi2, with solid C favoured"}, "°C": [100, 150, 200, 250, 300, 350, 400], "Ti in a cycle": [0, 0, 0, 0, 0, 0, 0], "Si in a cycle": [0, 0, 0, 0, 0, 0, 0], "Ti from the precursor alone, with no sink for its carbon": [0, 0, 0, 0, 0.0087, 0, 0], "Ti from the precursor alone, if its residues can form solids, and its carbon graphite, with no barrier": [0, 0, 0, -0.0056, 0.013, 0.18, 0.3], "still_changing_in_the_last_cycle": "475 to 650 °C", "C left in broken ligands by its first dose": [0, 0, 0, 0.049, 0.43, 5.3, 6.0], "at_400_°C_where_the_cycles_give_no_growth": {"left_on_each_nm2": {"Si*": 14, "CHCC*": 2.9, "C*": 1.4, "SiI*": 0.38}, "most_limiting_step": "The face is still slowly filling with C, of which the doses remove less than they bring."}}, "optB88-vdW": {"outcomes": {"50 to 200 °C": "no growth of TiSi2, with solid SiC favoured", "225 to 600 °C": "no growth of TiSi2, with solid C favoured", "625 to 650 °C": "self-limited growth, with solid C favoured"}, "°C": [100, 150, 200, 250, 300, 350, 400], "Ti in a cycle": [0, 0, 0, 0, 0, 0, 0], "Si in a cycle": [0, 0, 0, 0, 0, 0, 0], "Ti from the precursor alone, with no sink for its carbon": [0, 0, 0, 0.022, 0, 0, 0], "Ti from the precursor alone, if its residues can form solids, and its carbon graphite, with no barrier": [0, 0, 0, 0.015, 0.18, 0.31, 0.3], "C left in broken ligands by its first dose": [0, 0, 0, 0.067, 2.2, 5.4, 4.5], "at_400_°C_where_the_cycles_give_no_growth": {"left_on_each_nm2": {"Si*": 13, "CHCC*": 4.2, "C*": 0.58, "C2*": 0.21}, "most_limiting_step": "The face is still slowly filling with C, of which the doses remove less than they bring."}}, "RPBE": {"outcomes": {"50 to 650 °C": "no growth of TiSi2"}, "°C": [100, 150, 200, 250, 300, 350, 400], "Ti in a cycle": [0, 0, 0, 0, 0, 0, 0], "Si in a cycle": [0, 0, 0, 0, 0, 0, 0], "Ti from the precursor alone, with no sink for its carbon": [0, 0, 0, 0, 0, 0, 0], "Ti from the precursor alone, if its residues can form solids, and its carbon graphite, with no barrier": [0, 0, 0, 0, 0, 0, 0], "C left in broken ligands by its first dose": [0, 0, 0, 0, 0, 0, 0], "at_400_°C_where_the_cycles_give_no_growth": {"left_on_each_nm2": {"Si*": 3.8}}}, "rev-vdW-DF2, if every adsorbate crowds every other": {"50 to 75 °C": "no growth of TiSi2, with solid SiC favoured", "100 to 250 °C": "no growth of TiSi2", "275 to 650 °C": "no growth of TiSi2, with solid C favoured"}, "rev-vdW-DF2, if a metal atom can join or leave the film with one halogen, as at a kink": {"50 to 175 °C": "no growth of TiSi2, with solid SiC favoured", "200 to 600 °C": "no growth of TiSi2, with solid C favoured", "625 to 650 °C": "self-limited growth, with solid C favoured"}}, "one_simulated_cycle": {"about": "Cycle 55 of rev-vdW-DF2's simulation at 625 °C, on each nm². Only the largest amounts are given.", "doses": [{"dose": "TiCpCl3", "gases_given_off_less_taken_up": {"H2(g)": 0.27, "SiCl2(g)": 0.27, "TiCpCl3(g)": -0.18, "C2H2(g)": 0.097}, "left_after_its_purge": {"Si*": 13, "C2*": 3.3, "C*": 1.3, "CHCC*": 0.75}, "change_in_solids": {"TiSi2(s)": 0.15}}, {"dose": "SiH2I2", "gases_given_off_less_taken_up": {"SiH2I2(g)": -1.6, "H2(g)": 1.4, "I(g)": 1.2, "SiI2(g)": 1.0, "C2H2(g)": 0.34, "I2(g)": 0.014}, "left_after_its_purge": {"Si*": 14, "C2*": 3.1, "C*": 1.5, "CHCC*": 0.6}, "change_in_solids": {"TiSi2(s)": 0.021}}]}, "simulated_window_up_to_400_°C": {"rev-vdW-DF2": "none", "r²SCAN+rVV10": "none", "optB88-vdW": "none", "RPBE": "none", "agreement": "No functional has one.", "rev-vdW-DF2, if every adsorbate crowds every other": "none", "rev-vdW-DF2, if a metal atom can join or leave the film with one halogen, as at a kink": "none"}}